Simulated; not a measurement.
{"formula": "NiPd2Pt6", "space_group": "C2/m", "property": "plasma frequency and Fermi velocity", "method": {"name": "r²SCAN", "program": "The DFT code and BoltzTraP2 26.3.1", "known_error": "In our tests on 28 metals, its plasma frequencies missed the measured ones by 13% in the median and were mostly too high, most of all in the magnets Fe and FeSn, at 1.7 and 2.6 times the measured."}, "notes": ["BoltzTraP2 interpolated the bands from 10226 irreducible k-points. The sums over the Fermi surface are at 300 K, without spin–orbit coupling. The plasma frequency is Drude's, unscreened. All electrons are taken to have one mean free path λ, which isn't calculated. Correlations that make electrons heavier are left out.", "These are the figures of the magnetic order that is given, and can change much with that order.", "The remaining notes are on the crystal's structure and ground state.", "r²SCAN can give a metal moments that are too large, or that the real one lacks, and can choose the wrong order."], "values": {"plasma_frequency_eV": 4.22, "rms_fermi_velocity_1e5_m_per_s": 2.94, "resistivity_times_mean_free_path_1e-16_ohm_m2": 9.95, "lowest_plasma_frequency_eV": 3.9, "highest_plasma_frequency_eV": 4.56, "resistivity_times_mean_free_path_along_best_axis_1e-16_ohm_m2": 8.99, "resistivity_times_mean_free_path_along_worst_axis_1e-16_ohm_m2": 12.0, "spin_polarisation_of_current_percent": 15}, "structure": {"cell": {"a": 8.756, "b": 3.887, "c": 8.259, "beta": 108.44}, "sites": [["Ni", "2a", 0, 0, 0], ["Pd", "4i", 0.3342, 0, 0.446], ["Pt", "4i", 0.0046, 0, 0.6766], ["Pt", "4i", 0.3271, 0, 0.1095], ["Pt", "4i", 0.3428, 0, 0.7849]], "relaxed_in": "r²SCAN", "starting_structure": "a calculated one from the Alexandria database"}, "ground_state": {"method": "r²SCAN", "program": "dft", "energy_above_hull_meV_per_atom": 13, "magnetic_order": "ferromagnetic"}, "notes_on_the_results": {"notes": ["The plasma frequency is 4.56 eV at 6° from the normal to the ab plane, 4.19 along b and 3.90 at 6° from a, with a root mean square of 4.22.", "The resistivity times λ is 8.99 × 10⁻¹⁶ Ω m² at 7° from c, 9.38 along b and 12.0 at 7° from the normal to the bc plane, with a harmonic mean of 9.95.", "The mean plasma frequency is 3.20 eV for the majority spin and 2.75 eV for the minority spin, which add in squares. In these sums the two spins have 0.49 and 0.68 states per eV and atom, with root-mean-square velocities of 3.44 and 2.51 × 10⁵ m/s. With one relaxation time, the current's spin polarisation is 15%, in favour of the majority spin."]}, "run_times": {"this_property": ["r²SCAN single point with band energies, 39 runs (9 atoms, 784 k-points, spin-polarised): from 35 s (bands at 448 k-points) to 60 s (bands at 404 k-points) on 16 vCPUs, summing to 28 min.", "BoltzTraP2, band interpolation and Boltzmann transport, 3 runs (9 atoms): from 11 s (21 bands, 164 irreducible k-points) to 22 s (21 bands, 1,214 irreducible k-points) on 4 vCPUs (AMD EPYC), summing to 50 s.", "BoltzTraP2, band interpolation and Boltzmann transport, 2 runs (9 atoms, 22 bands): 39 s (3,588 irreducible k-points) and 5.2 min (10,226 irreducible k-points) on 32 vCPUs (AMD EPYC).", "Together these used 11 vCPU-hours."]}}